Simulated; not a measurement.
{"formula": "Rb2SeBr4Cl2", "space_group": "I4/mmm", "property": "orbital make-up of the electronic states", "method": {"name": "r²SCAN+rVV10, with Löwdin's projections of the states", "program": "our DFT code", "known_error": "In our tests on 61 crystals, our DFT code and VASP agreed within 0.05 eV on a centre and 1 point on a share nine times in ten, but another choice of orbitals often changes a share by 10 to 60% of itself, and typically moves a centre by 0.1 eV, or by 0.3 for an early metal's d and 0.7 for a metal's p."}, "notes": ["Our DFT code projects the states on free atoms' orbitals, made orthogonal by Löwdin's method, and our own script averages over energy, so counts and shares are approximate.", "A shell's centre is the mean energy of the middle 80% of its filled states, over all its element's atoms, and its marks are the means around their 10% and 90% points. Its count includes its share of the bonds, so a formally empty shell has one too.", "Energies are from the valence-band top, and states are counted down to −17 eV. A shell may have gaps between its marks, so its centre is a mean and needn't be a level. Weight in a distant band can pull a mark far out, and the centre too.", "The shares of the highest filled and the lowest empty state are means over any states that are degenerate with them. Those within 0.3 eV can differ, since a flatter band nearby can outweigh that state.", "The rest of the states lies in shells that aren't named, such as most elements' outer s, or in no orbital, as between the atoms. Most metals' empty p shells aren't projected on, so their neighbours' counts and shares take in part of that weight.", "These states are calculated without spin–orbit coupling, which would split Br 4p, Rb 4p and Se 4p.", "The remaining notes are on the crystal's structure and ground state.", "The gap of a halide in r²SCAN+rVV10 is typically 25 to 35% too narrow, by our tests."], "structure": {"cell": {"a": 7.32, "c": 10.201}, "sites": [["Rb", "4d", 0, 0.5, 0.25], ["Se", "2a", 0, 0, 0], ["Br", "8h", 0.2489, 0.2489, 0], ["Cl", "4e", 0, 0, 0.2369]], "relaxed_in": "r²SCAN+rVV10", "starting_structure": "a calculated one, made by putting other elements into a structure from the Materials Project or the Crystallography Open Database and relaxing it with the learned potential PET-OMat"}, "values": {"filled_shells": {"Rb 4p": {"electrons_per_atom": 6.0, "centre_eV": -9.22, "lower_mark_eV": -9.3, "upper_mark_eV": -9.2}, "Se 4p": {"electrons_per_atom": 3.1, "centre_eV": null, "lower_mark_eV": null, "upper_mark_eV": -4.3}, "Br 4p": {"electrons_per_atom": 5.4, "centre_eV": -1.35, "lower_mark_eV": -3.6, "upper_mark_eV": -0.4}, "Cl 3p": {"electrons_per_atom": 5.4, "centre_eV": -1.84, "lower_mark_eV": -4.2, "upper_mark_eV": -0.7}}, "shares_within_0.3_eV_of_the_valence_band_top_percent": {"Br 4p": 82, "Cl 3p": 10, "the rest": 7}, "shares_within_0.3_eV_of_the_conduction_band_bottom_percent": {"Se 4p": 47, "Br 4p": 38, "Cl 3p": 7, "the rest": 7}, "shares_of_the_highest_filled_state_percent": {"Br 4p": 100}, "shares_of_the_lowest_empty_state_percent": {"Se 4p": 49, "Br 4p": 35, "Cl 3p": 7, "the rest": 8}}, "ground_state": {"method": "r²SCAN+rVV10", "program": "our DFT code", "energy_above_hull_meV_per_atom": 4, "magnetic_order": "none"}, "notes_on_the_results": {"notes": ["Part of Se 4p lies far down, among the s bands, which pull its lower mark down to −12.1 eV, and can pull its centre too, which comes out at −5.35 eV, so neither is given as a value.", "The highest energy at which Rb 4p holds most of the states is −9.15 eV, and the next band begins 3.85 eV above that.", "The remaining notes are on the crystal's structure and ground state.", "The crystal's relaxation began in space group I4/m with 9 atoms in the primitive cell, and ended within 0.03 Å of the higher symmetry of space group I4/mmm."]}, "run_times": {"this_property": ["Our DFT code, r²SCAN+rVV10 single point with density of states (9 atoms, 5×5×5 k-mesh, 11×11×11 k-mesh for the density of states): 17 s on 16 vCPUs (Intel Xeon)."]}}